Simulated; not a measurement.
{"formula": "BaSc2O4", "space_group": "Pnma", "property": "relaxed structure and formation energy", "method": {"name": "r²SCAN", "program": "dft", "known_error": "On oxides and halides in our tests, it missed measured formation enthalpies by 0.07 eV per atom and volumes by 1% on average. Its competing phases and elements may have used any of our builds. Put on one zero, their energies agreed within 0.13 meV per atom in nine of ten, but about one magnetic run in fifty ended in another state."}, "notes": ["A learned potential took the relaxation's first steps, and DFT finished it. No distortion of lower symmetry was looked for, except any that an order of spins or orbitals brings, so the crystal may be unstable against one.", "The hull is built from a list of measured and predicted phases of these elements, in the same method. Most of those were relaxed by a learned potential and then loosely by DFT, which in a few left the potential's cell as it was.", "In our tests the cohesive energies of 22 transition metals missed by 0.4 eV per atom on average, and a compound carries its elements' errors in proportion.", "A label such as Sc1 counts that element's sites, in the structure's order.", "The formation energy is relative to bcc Ba, hcp Sc (ferromagnetic in r²SCAN, unlike the real metal; the moments lower that metal by about 40 meV per Sc atom) and O₂ molecules.", "The gap in r²SCAN is typically 20 to 30% too narrow, by our tests."], "values": {"formation_energy_eV_per_atom": -3.552, "energy_above_hull_meV_per_atom": 50, "cohesive_energy_eV_per_atom": 6.62, "band_gap_eV": 3.55, "gap_is_direct": true, "least_direct_gap_eV": 3.55, "density_g_per_cm3": 5.17, "volume_Å3_per_atom": 13.38, "magnetic_order": "none", "dimensions_of_bonding": 3, "is_polar": false, "nearest_neighbours_Å": {"Sc–O": 2.06, "Ba–O": 2.64}, "neighbours": {"Ba": "8 O at 2.64 to 2.86 Å [1 more O at 3.46 Å]", "Sc1 and Sc2": "6 O at 2.06 to 2.23 Å [ScO₆ octahedron, angles 79 to 102°]", "O1 and O3": "3 Sc at 2.06 to 2.16 Å and 2 Ba at 2.64 to 2.65 Å", "O2 and O4": "3 Sc at 2.14 to 2.23 Å and 2 Ba at 2.78 to 2.86 Å"}, "shortest_distances_of_other_pairs_Å": {"Ba–Ba": 3.24, "Sc–Sc": 3.24, "Ba–Sc": 3.27}, "lowest_mixture_of_other_formulas": [{"formula": "Ba3Sc4O9", "space_group": "R-3", "share_of_atoms": 0.762, "formation_energy_eV_per_atom": -3.522, "structure_is_by_analogy": true}, {"formula": "Sc2O3", "space_group": "Ia-3", "share_of_atoms": 0.238, "formation_energy_eV_per_atom": -3.857, "structure_is_from": "the Materials Project"}], "energy_above_that_mixture_meV_per_atom": 50}, "measured": ["Measured on BaSc2O4 (C2/c): volume 14.01 Å³/atom (diffraction).", "Measured on BaSc2O4 (C2/c): volume 14.05 Å³/atom (diffraction)."], "structure": {"cell": {"a": 10.053, "b": 3.237, "c": 11.51}, "sites": [["Ba", "4c", 0.2457, 0.25, 0.1534], ["Sc", "4c", 0.0703, 0.25, 0.393], ["Sc", "4c", 0.0767, 0.25, 0.8952], ["O", "4c", 0.0668, 0.25, 0.5724], ["O", "4c", 0.2923, 0.25, 0.8557], ["O", "4c", 0.3916, 0.25, 0.5169], ["O", "4c", 0.4789, 0.25, 0.2835]], "relaxed_in": "r²SCAN", "before_relaxation": {"source": "a calculated one from the Alexandria database", "space_group": "Pnma", "cell": {"a": 10.152, "b": 3.271, "c": 11.608}, "sites": [["Ba", "4c", 0.2456, 0.25, 0.1536], ["Sc", "4c", 0.0703, 0.25, 0.3934], ["Sc", "4c", 0.076, 0.25, 0.8952], ["O", "4c", 0.0667, 0.25, 0.5722], ["O", "4c", 0.2928, 0.25, 0.8556], ["O", "4c", 0.392, 0.25, 0.5171], ["O", "4c", 0.4784, 0.25, 0.2837]]}}, "notes_on_the_results": {"notes": ["Through its 8 O, Ba shares faces with 2 Ba and 2 Sc, edges with 5 Sc, and corners with 2 Ba and 8 Sc. Through its 6 O, Sc1 shares faces with 2 Ba, edges with 4 Sc, and corners with 6 Ba and 4 Sc (Sc–O–Sc 126 to 131°). Through its 6 O, Sc2 shares edges with 5 Ba and 4 Sc, and corners with 2 Ba and 4 Sc (Sc–O–Sc 126 to 131°).", "Another structure of this formula, a measured one (COD 1001251) in space group C2/c, lies 50 meV per atom below the crystal. That structure has a formation energy of −3.602 eV per atom and 14.0 Å³ per atom, and is listed with 42 atoms in its primitive cell. On its own mesh of k-points, that structure's gap is 4.4 eV in r²SCAN.", "The relaxed crystal is itself among the listed phases, one built by analogy.", "No moments survive from a start with parallel spins.", "The band gap is direct, at Γ."]}, "run_times": {"relaxation_and_ground_state": ["The learned potential PET-MAD, first guess at the structure, which DFT may not use (28 atoms): 15 s on 4 vCPUs (Intel Xeon).", "r²SCAN single point (28 atoms, 24 k-points, spin-polarised): 57 s on 4 vCPUs (AMD EPYC).", "r²SCAN single point (28 atoms, 108 k-points): 15 s on 16 vCPUs (AMD EPYC).", "r²SCAN relaxation (28 atoms, 24 k-points, 5 steps): 15 s on 16 vCPUs (AMD EPYC).", "r²SCAN single point with band energies (28 atoms, 24 k-points, bands at 70 k-points): 16 s on 16 vCPUs (AMD EPYC).", "r²SCAN single point with band energies (28 atoms, 24 k-points, bands at 4 k-points): 18 s on 4 vCPUs (AMD EPYC).", "Together these used 18 vCPU-minutes."]}}